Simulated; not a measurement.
{"material": "amorphous InGaZnO₄", "defect": "interstitial Ru", "method": "These results are calculated by density functional theory, in the hybrid HSE06 unless a key names another functional. The film is modelled by 6 periodic cells, with no surface, which were chosen from 8 for a low energy and a wide gap. First the learned potential PET-MAD-S 1.6 quenched them from the melt at about 60 K/ps, with springs to keep hot anions from pairing. r²SCAN then aged each by keeping whichever of over 100 local disturbances lowered it, and r²SCAN+rVV10 relaxed it to zero stress. Plain r²SCAN then relaxed its atoms once more. Each site is a random hollow of a cell. The film only relaxes about the defect, and isn't melted or annealed with it, so an impurity that was there during growth may be bonded otherwise. The search can move the defect by a bond or more, and to another place at each charge. Our plane-wave PAW DFT code relaxed each charge at fixed volume and spin, first in r²SCAN (500 eV) from distorted starts and from the neighbouring charges' structures, and then in HSE06 (450 eV) from the best of those, at the k-point (¼, ¼, ¼), with Γ too for the band edges. Spin–orbit coupling and zero-point motion are left out. Charged cells have Kumagai and Oba's correction, and vertical levels that of Gake et al., both in our own code, with the film's dielectric constants from perturbation theory in r²SCAN, at Γ in one to three of its cells.", "known_error": "In our tests, mostly on vacancies, H and main-group guests in oxides and nitrides, a site's thermodynamic level in HSE06 moved by 0.05 eV in VASP at the same structures (root mean square), by 0.2 in a cell four times as large, and by 0.2 with 60% more starts, which moved a mean of six sites by 0.1. Most hardly moved, and a few by 1 eV or more. Those starts moved HSE06's vertical levels by 0.4 eV, and formation energies in both HSE06 and r²SCAN by 0.2, apart from two sites in Si₃N₄. Where we compared them, HSE06's gaps of such cells lay from about 1.5 eV under measured ones (SiO₂ and AlN) to about 1 over (Nb₂O₅), so whether a level near an edge is in a real film's gap isn't settled.", "check_against_measurements": "In HSE06, eleven vertical levels in amorphous oxides were 0.9 eV from measured absorption, photoemission and detrapping energies (root mean square), which misses our bar of 0.6, though an absorption also has the attraction that these leave out. The error in a change was 1.2 eV, against 2.1 for predicting none. HSE06's thermodynamic levels in two silicate glasses failed against redox potentials in melts: under 80% of pairs were in order, and changes were worse than predicting none. A melt compensates each charge and these cells don't, and the errors follow the defect's charge, by about 1 eV for each unit.", "definitions": "A level is the Fermi level at which two relaxed charges are equal in energy, whatever barrier lies between them. A vertical level keeps the atoms of its first charge, and has no attraction between electron and hole. Each method's edges are its own highest filled and lowest empty levels of the same cell with nothing added. They can be tail states, and they and the film's own traps can lie on the miscoordinated atoms that a fast quench leaves. U is the level at which a charge gains an electron less that at which it loses one. It is given only at sites where every carrier is on or beside the defect, and the spin on the Ru changes in both steps with no bond between anions made or broken, so its mean needn't be the difference of the mean levels. A carrier counts as spread if under about half of it lies in a sphere of 15 atoms' volume. So small a cell can't hold a shallow, hydrogen-like state. A state with no unpaired electron is spin-restricted. Each method has its own state of each charge, which is the lowest that it found, except that one with a spread carrier has to be 0.7 eV lower to count, and one with a carrier trapped elsewhere 0.5 eV. Charges that weren't tried can be lower, as the film itself can trap further carriers. A bond is any contact within 0.45 Å of the covalent radii's sum that no third atom bridges at over 80°. Formation energies have the Fermi level at the method's own valence edge, and exchange atoms with hcp Ru. They leave out what the glass itself gained, where undoing the defect shows a gain. If the Ru held all the change, its formal valence would be the charge. An atom's spin or share is that in its Voronoi cell.", "charges_tried": ["+3", "+2", "+1", "0"], "charges_left_out_as_too_large_for_the_cell": ["+6", "+5", "+4"], "site": "6 of 6", "place_angstrom": [8.58, 2.08, 5.49], "the_host_cells_atoms_by_number_of_bonds_in_r2scan": {"Ga": {"4": 10, "5": 4, "6": 1}, "In": {"5": 8, "6": 7}, "O": {"3": 29, "4": 31}, "Zn": {"3": 1, "4": 10, "5": 4}}, "structure_before_relaxing_made_from_the_r2scan_host": {"lattice_angstrom": [[10.852, 0.009, 0.116], [0.005, 11.096, 0.023], [0.115, 0.02, 10.898]], "positions_angstrom": {"Ga1": [1.98, 8.16, 0.97], "Ga2": [5.51, 4.21, 3.62], "Ga3": [10.78, 1.68, 2.45], "Ga4": [3.16, 4.22, 8.77], "Ga5": [2.85, 0.72, 4.8], "Ga6": [7.01, 8.14, 6.9], "Ga7": [9.15, 3.21, 10.74], "Ga8": [-0.01, 5.17, 2.72], "Ga9": [3.76, 7.09, 9.47], "Ga10": [5.55, 5.18, 7.57], "Ga11": [4.86, 7.73, 2.02], "Ga12": [4.9, 6.99, 5.09], "Ga13": [1.64, 10.48, 9.37], "Ga14": [3.97, 1.52, 7.95], "Ga15": [0.06, 2.41, 5.04], "In16": [0.74, 5.44, 10.12], "In17": [9.33, 0.13, 10.84], "In18": [3.83, 9.48, 6.91], "In19": [6.89, 8.58, 10.39], "In20": [1.81, 6.89, 6.87], "In21": [9.7, 8.4, 8.48], "In22": [9.42, 7.43, 0.89], "In23": [0.25, 2.29, 8.01], "In24": [10.63, 9.72, 3.07], "In25": [7.03, 9.74, 2.78], "In26": [8.84, 0.07, 5.67], "In27": [7.78, 1.88, 2.81], "In28": [2.65, 11.22, 1.82], "In29": [6.36, 1.34, 10.68], "In30": [6.59, 5.05, 0.94], "O31": [7.24, 0.03, 4.24], "O32": [2.4, 2.44, 8.46], "O33": [6.36, 2.83, 1.26], "O34": [9.89, 6.07, 4.13], "O35": [5.69, 9.21, 1.35], "O36": [6.45, 10.56, 9.72], "O37": [4.61, 5.48, 9.2], "O38": [4.25, 0.77, 0.54], "O39": [7.52, 0.29, 1.38], "O40": [4.84, 8.38, 10.06], "O41": [3.23, 7.75, 5.34], "O42": [2.32, 6.85, 10.66], "O43": [8.4, 1.73, 9.76], "O44": [2.53, 4.11, 10.57], "O45": [-0.14, 0.96, 6.41], "O46": [4.26, 1.05, 6.19], "O47": [8.71, 8.5, 2.8], "O48": [10.74, 3.49, 9.83], "O49": [7.59, 7.55, 8.59], "O50": [2.96, 8.03, 8.11], "O51": [9.97, 6.67, 9.68], "O52": [7.92, 4.44, 10.33], "O53": [2.38, 10.36, 5.8], "O54": [7.41, 1.24, 6.77], "O55": [4.79, 6.08, 1.21], "O56": [9.07, 9.21, 10.45], "O57": [1.63, 5.49, 5.31], "O58": [1.62, 2.02, 1.53], "O59": [10.26, 9.62, 5.09], "O60": [10.41, 0.04, 1.59], "O61": [4.02, 0.57, 3.37], "O62": [1.85, 5.41, 2.53], "O63": [0.33, 8.14, 1.71], "O64": [2.05, 2.44, 4.96], "O65": [2.31, 9.88, 11.06], "O66": [9.35, 2.55, 1.52], "O67": [4.03, 3.65, 2.54], "O68": [5.84, 9.59, 6.77], "O69": [3.09, 8.12, 2.42], "O70": [3.36, 10.88, 8.65], "O71": [6.24, 2.58, 4.07], "O72": [5.53, 6.85, 6.8], "O73": [7.85, 7.39, 5.49], "O74": [10.42, 3.55, 6.54], "O75": [10.58, 7.14, 6.85], "O76": [5.79, 7.75, 3.66], "O77": [4.19, 3.95, 7.16], "O78": [1.3, 11.23, 3.43], "O79": [8.48, 9.68, 7.24], "O80": [10.24, 5.44, 1.14], "O81": [9.61, 1.44, 4.08], "O82": [7.25, 4.56, 7.67], "O83": [7.41, 6.98, 0.69], "O84": [0.5, 0.83, 9.68], "O85": [4.46, 5.23, 4.71], "O86": [0.61, 9.52, 8.22], "O87": [7.01, 5.08, 3.0], "O88": [1.76, 5.32, 8.25], "O89": [5.48, 2.07, 8.86], "O90": [0.21, 3.41, 3.37], "Zn91": [6.93, 10.81, 7.91], "Zn92": [4.45, 10.25, 10.31], "Zn93": [3.23, 5.01, 1.14], "Zn94": [7.74, 6.73, 3.68], "Zn95": [10.51, 5.32, 5.87], "Zn96": [1.59, 2.38, 10.54], "Zn97": [7.19, 2.69, 8.01], "Zn98": [9.67, 7.8, 5.23], "Zn99": [2.2, 3.36, 3.05], "Zn100": [2.99, 4.13, 5.66], "Zn101": [5.96, 1.13, 5.34], "Zn102": [0.63, 10.22, 6.4], "Zn103": [4.82, 1.91, 2.2], "Zn104": [8.26, 5.74, 8.96], "Zn105": [2.43, 6.71, 3.83], "Ru106": [8.58, 2.08, 5.49]}}, "gap_in_hse06_ev": 2.77, "gap_in_r2scan_ev": 1.54, "levels": [{"charges": "+3/+2", "above_valence_edge_in_hse06_ev": 2.37, "below_conduction_edge_in_hse06_ev": 0.4, "above_valence_edge_in_r2scan_ev": 1.37}, {"charges": "+2/+1", "above_valence_edge_in_hse06_ev": 2.99, "below_conduction_edge_in_hse06_ev": -0.22, "above_valence_edge_in_r2scan_ev": 2.05, "notes_on_hse06": ["Here it lies above the conduction edge, so charge +1 is at best metastable."]}, {"charges": "+1/0", "above_valence_edge_in_hse06_ev": 3.24, "below_conduction_edge_in_hse06_ev": -0.47, "notes_on_hse06": ["Here it lies above the conduction edge, so charge 0 is at best metastable.", "Here a carrier lies mainly on the film's atoms beyond the defect's first neighbours at charge 0, in a trap that the film has anyway or that the defect made."]}], "vertical_levels": [{"from_charge": "+2", "to_charge": "+3", "above_valence_edge_in_hse06_ev": 0.68, "below_conduction_edge_in_hse06_ev": 2.09}, {"from_charge": "+1", "to_charge": "+2", "above_valence_edge_in_hse06_ev": 0.76, "below_conduction_edge_in_hse06_ev": 2.01}], "u_by_charge_in_hse06_ev": {"+2": 0.62}, "states_in_hse06": [{"charge": "+3", "unpaired_electrons": 3, "carriers": "on or beside the defect", "lowest_of_the_charges_tried_at_fermi_levels": "below 2.37 eV", "formation_energy_in_r2scan_ev": -2.09, "correction_included_in_hse06_ev": 1.8, "bonds_of_the_added_Ru": "O at 1.95, O at 2.01, O at 2.04, O at 2.07, O at 2.40 Å", "atoms_with_most_spin": [{"atom": "Ru106", "spin": 2.43}, {"atom": "O82", "spin": 0.19, "from_the_added_atom_angstrom": 1.9, "bonds": "Ga at 1.87, Ru at 1.95, Zn at 1.98 Å"}], "other_minima": [{"uncorrected_energy_over_this_in_hse06_ev": 0.11, "unpaired_electrons": 1}, {"uncorrected_energy_over_this_in_hse06_ev": 1.03, "unpaired_electrons": 5}], "unpaired_electrons_tried_in_either_method": [1, 3, 5], "starts": {"HSE06": 3, "r²SCAN": 17}, "largest_force_ev_per_angstrom": 0.025, "relaxed_positions_of_atoms_that_moved_over_0.15_angstrom": {"Ga2": [5.62, 4.22, 3.81], "Ga3": [10.8, 2.15, 2.04], "Ga7": [8.98, 3.19, 10.57], "Ga10": [5.42, 5.03, 7.16], "Ga15": [0.06, 2.54, 5.12], "In17": [9.35, 0.1, 10.99], "In23": [0.31, 2.1, 8.33], "In24": [11.07, 10.01, 3.03], "In28": [3.57, 10.45, 2.06], "In29": [6.27, 1.2, 10.8], "O32": [2.4, 2.31, 8.72], "O33": [6.32, 2.75, 1.4], "O34": [9.97, 6.22, 4.1], "O35": [5.42, 9.39, 1.59], "O36": [6.3, 10.48, 9.71], "O37": [4.63, 5.43, 8.89], "O38": [4.1, 0.9, 0.61], "O40": [4.89, 8.2, 10.29], "O43": [8.28, 1.62, 9.82], "O45": [-0.08, 1.15, 6.52], "O47": [8.57, 8.32, 2.68], "O48": [10.49, 3.61, 9.64], "O51": [10.1, 6.79, 9.72], "O52": [7.63, 4.32, 10.09], "O58": [1.68, 2.3, 1.54], "O59": [10.31, 9.88, 4.94], "O60": [10.1, 0.43, 2.03], "O61": [4.43, 0.64, 3.56], "O63": [0.33, 8.43, 1.59], "O65": [2.48, 9.81, 10.96], "O66": [9.17, 2.8, 1.44], "O67": [4.09, 3.74, 2.89], "O71": [6.58, 2.73, 4.42], "O73": [7.93, 7.58, 5.41], "O74": [9.99, 3.74, 6.36], "O75": [10.68, 7.31, 6.75], "O77": [4.07, 3.6, 7.2], "O78": [1.95, 11.02, 3.17], "O81": [9.15, 1.97, 4.58], "O82": [7.08, 4.17, 7.08], "O83": [7.48, 6.82, 0.4], "O84": [0.35, 0.65, 9.88], "O85": [4.77, 5.1, 5.18], "O89": [5.38, 2.01, 9.04], "Zn92": [4.36, 10.06, 10.03], "Zn93": [3.13, 5.18, 1.11], "Zn95": [10.51, 5.51, 5.87], "Zn96": [2.69, 2.11, 10.79], "Zn97": [7.06, 2.61, 8.31], "Zn98": [9.74, 8.02, 5.11], "Zn101": [5.85, 0.97, 5.19], "Zn103": [4.61, 2.05, 2.19], "Zn104": [8.3, 5.99, 9.46], "Ru106": [8.11, 3.26, 5.71]}}, {"charge": "+2", "unpaired_electrons": 2, "carriers": "on or beside the defect", "lowest_of_the_charges_tried_at_fermi_levels": "above 2.37 eV", "formation_energy_in_r2scan_ev": -0.72, "correction_included_in_hse06_ev": 1.05, "bonds_of_the_added_Ru": "O at 2.01, O at 2.02, O at 2.02, O at 2.04, In at 2.73 Å", "atoms_with_most_spin": [{"atom": "Ru106", "spin": 1.76}, {"atom": "O71", "spin": 0.1, "from_the_added_atom_angstrom": 2.0, "bonds": "Ga at 1.87, Zn at 2.00, Ru at 2.02 Å"}], "other_minima": [{"uncorrected_energy_over_this_in_hse06_ev": 0.09, "unpaired_electrons": 2}, {"uncorrected_energy_over_this_in_hse06_ev": 0.51, "unpaired_electrons": 4}], "unpaired_electrons_tried_in_either_method": [0, 2, 4], "starts": {"HSE06": 3, "r²SCAN": 17}, "largest_force_ev_per_angstrom": 0.017, "relaxed_positions_of_atoms_that_moved_over_0.15_angstrom": {"Ga2": [5.28, 4.32, 3.67], "Ga3": [10.99, 1.5, 2.25], "Ga6": [6.81, 7.88, 6.96], "Ga8": [-0.05, 4.98, 2.55], "Ga10": [5.53, 5.03, 7.62], "Ga11": [4.83, 7.88, 2.05], "Ga12": [4.66, 7.0, 5.11], "Ga15": [0.03, 2.46, 4.86], "In20": [1.66, 6.93, 6.95], "In23": [0.39, 2.13, 8.24], "In25": [7.15, 9.99, 2.73], "In26": [8.87, 0.28, 5.63], "In27": [8.02, 2.02, 2.71], "In28": [2.89, 10.83, 1.93], "O31": [7.27, 0.36, 4.13], "O32": [2.5, 2.37, 8.64], "O34": [9.52, 5.6, 3.86], "O35": [5.78, 9.31, 1.42], "O39": [7.59, 0.4, 1.3], "O40": [4.83, 8.33, 10.2], "O41": [2.96, 7.69, 5.33], "O45": [-0.1, 1.25, 6.45], "O47": [8.67, 8.6, 2.92], "O48": [10.46, 3.7, 9.39], "O55": [4.77, 6.15, 1.41], "O57": [1.37, 5.34, 5.5], "O58": [1.88, 1.73, 1.52], "O59": [10.27, 9.8, 5.11], "O60": [10.48, -0.14, 1.56], "O66": [9.57, 2.35, 1.21], "O68": [5.8, 9.42, 6.8], "O69": [3.13, 8.6, 2.22], "O71": [6.44, 3.15, 4.55], "O72": [5.4, 6.66, 6.75], "O73": [7.81, 7.25, 5.57], "O74": [9.58, 3.63, 5.65], "O76": [5.62, 7.78, 3.76], "O78": [1.48, 11.06, 3.43], "O79": [8.6, 9.72, 7.16], "O80": [10.21, 5.35, 1.0], "O81": [9.82, 1.28, 3.92], "O84": [0.37, 0.63, 9.63], "O85": [4.1, 5.28, 4.65], "O86": [0.66, 9.42, 8.11], "O87": [6.86, 5.21, 3.13], "O90": [0.34, 3.25, 3.09], "Zn91": [6.96, 10.67, 7.84], "Zn93": [3.14, 5.19, 1.14], "Zn94": [7.57, 7.07, 3.65], "Zn95": [10.25, 5.46, 5.81], "Zn96": [2.76, 2.12, 10.71], "Zn98": [9.33, 8.3, 5.68], "Zn99": [2.27, 3.16, 2.96], "Zn100": [2.83, 4.07, 5.77], "Zn101": [6.0, 1.35, 5.32], "Zn102": [0.62, 10.38, 6.41], "Zn105": [2.25, 6.4, 4.05], "Ru106": [8.15, 4.2, 4.35]}}, {"charge": "+1", "unpaired_electrons": 3, "carriers": "on or beside the defect", "formation_energy_in_r2scan_ev": 1.33, "correction_included_in_hse06_ev": 0.41, "bonds_of_the_added_Ru": "O at 1.94, O at 1.99, In at 2.70 Å", "atoms_with_most_spin": [{"atom": "Ru106", "spin": 2.62}, {"atom": "O71", "spin": 0.17, "from_the_added_atom_angstrom": 1.9, "bonds": "Ga at 1.86, Ru at 1.94, Zn at 2.03 Å"}, {"atom": "O74", "spin": 0.15, "from_the_added_atom_angstrom": 2.0, "bonds": "Ga at 1.87, Zn at 1.90, Ru at 1.99 Å"}], "other_minima": [{"uncorrected_energy_over_this_in_hse06_ev": 0.35, "unpaired_electrons": 5, "carriers": "some away from the defect"}], "unpaired_electrons_tried_in_either_method": [1, 3, 5], "starts": {"HSE06": 2, "r²SCAN": 20}, "largest_force_ev_per_angstrom": 0.018, "relaxed_positions_of_atoms_that_moved_over_0.15_angstrom": {"Ga2": [5.31, 4.42, 3.61], "Ga3": [10.91, 1.66, 2.21], "Ga7": [9.12, 3.21, 10.58], "Ga12": [4.78, 7.1, 5.11], "Ga15": [0.06, 2.39, 4.88], "In20": [1.71, 6.89, 6.99], "In23": [0.4, 2.11, 8.22], "In25": [7.15, 9.89, 2.75], "In27": [7.99, 2.02, 2.78], "In28": [2.95, 10.81, 1.97], "O31": [7.27, 0.19, 4.21], "O32": [2.51, 2.37, 8.65], "O35": [5.8, 9.33, 1.38], "O40": [4.85, 8.31, 10.22], "O41": [3.06, 7.76, 5.4], "O45": [-0.12, 1.16, 6.46], "O48": [10.49, 3.65, 9.44], "O53": [2.37, 10.47, 6.0], "O55": [4.82, 6.13, 1.39], "O57": [1.51, 5.34, 5.53], "O58": [1.85, 1.8, 1.62], "O60": [10.54, -0.04, 1.53], "O61": [4.22, 0.62, 3.46], "O66": [9.49, 2.46, 1.26], "O69": [3.19, 8.58, 2.23], "O71": [6.03, 3.06, 4.65], "O74": [9.72, 3.6, 5.79], "O78": [1.62, 10.9, 3.5], "O81": [9.96, 1.18, 3.91], "O84": [0.38, 0.64, 9.65], "O85": [4.17, 5.4, 4.64], "O87": [6.93, 5.15, 3.11], "O90": [0.25, 3.39, 3.17], "Zn93": [3.18, 5.18, 1.15], "Zn94": [7.65, 6.9, 3.65], "Zn95": [10.38, 5.38, 5.79], "Zn96": [2.74, 2.13, 10.79], "Zn105": [2.37, 6.45, 4.09], "Ru106": [7.87, 3.48, 5.05]}}, {"charge": "0", "unpaired_electrons": 4, "carriers": "some trapped elsewhere in the film", "bonds_of_the_added_Ru": "O at 1.94, O at 1.97, In at 2.69 Å", "atoms_with_most_spin": [{"atom": "Ru106", "spin": 2.63}, {"atom": "In23", "spin": 0.33, "from_the_added_atom_angstrom": 4.9, "bonds": "O at 2.10, O at 2.11, O at 2.22, O at 2.27 Å"}, {"atom": "O74", "spin": 0.18, "from_the_added_atom_angstrom": 2.0, "bonds": "Ga at 1.88, Zn at 1.90, Ru at 1.97 Å"}, {"atom": "O71", "spin": 0.18, "from_the_added_atom_angstrom": 1.9, "bonds": "Ga at 1.86, Ru at 1.94, Zn at 2.02 Å"}], "other_minima": [{"uncorrected_energy_over_this_in_hse06_ev": 0.02, "unpaired_electrons": 2, "carriers": "some away from the defect"}], "unpaired_electrons_tried_in_either_method": [0, 2, 4], "starts": {"HSE06": 4, "r²SCAN": 17}, "largest_force_ev_per_angstrom": 0.024, "relaxed_positions_of_atoms_that_moved_over_0.15_angstrom": {"Ga2": [5.28, 4.43, 3.62], "Ga3": [10.93, 1.66, 2.14], "Ga7": [9.12, 3.22, 10.54], "Ga11": [4.87, 7.88, 2.0], "Ga12": [4.76, 7.09, 5.12], "Ga15": [0.03, 2.31, 4.84], "In20": [1.69, 6.9, 7.01], "In23": [0.46, 2.23, 8.08], "In25": [7.17, 9.91, 2.72], "In27": [8.03, 2.01, 2.76], "In28": [2.96, 10.84, 1.95], "O32": [2.62, 2.37, 8.77], "O35": [5.81, 9.33, 1.38], "O39": [7.66, 0.38, 1.34], "O40": [4.84, 8.3, 10.25], "O41": [3.05, 7.76, 5.4], "O45": [-0.24, 1.05, 6.33], "O48": [10.48, 3.71, 9.44], "O53": [2.36, 10.46, 5.98], "O55": [4.81, 6.14, 1.41], "O57": [1.51, 5.34, 5.57], "O58": [1.87, 1.8, 1.6], "O60": [10.61, -0.05, 1.44], "O61": [4.23, 0.62, 3.47], "O66": [9.5, 2.47, 1.23], "O69": [3.19, 8.62, 2.19], "O71": [6.0, 3.04, 4.62], "O74": [9.68, 3.56, 5.72], "O76": [5.67, 7.83, 3.72], "O78": [1.62, 10.91, 3.49], "O81": [9.95, 1.14, 3.77], "O84": [0.36, 0.69, 9.52], "O85": [4.15, 5.39, 4.65], "O86": [0.65, 9.38, 8.13], "O87": [6.91, 5.16, 3.12], "O90": [0.25, 3.38, 3.15], "Zn93": [3.17, 5.21, 1.18], "Zn94": [7.6, 6.93, 3.64], "Zn96": [2.76, 2.15, 10.79], "Zn100": [2.9, 4.0, 5.79], "Zn105": [2.35, 6.44, 4.13], "Ru106": [7.85, 3.49, 5.0]}}]}